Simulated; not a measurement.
{"subject": "Si₃Ge with Te on 2.08% of the Si sites (7.5×10²⁰ cm⁻³)", "series": ["Dopants on 2.08% of the Si sites of Si₃Ge (7.5×10²⁰ cm⁻³)", "Te on Si in Si₃Ge"], "host": {"name": "Si₃Ge", "space_group": "P-4m2", "conventional_vectors_ang": {"a": [0.0, -3.886, 0.0], "b": [3.886, 0.0, 0.0], "c": [0.0, 0.0, 5.493]}, "about": "Its lattice was relaxed beforehand in our DFT code, with r²SCAN. It's an ordered model of an alloy whose real crystals are usually disordered.", "conduction_edge_at": "M", "valence_edge_at": "Γ"}, "cell": {"about": "One neutral dopant in a periodic cell with the undoped lattice, so the dopants form an ordered array, all of them substitutional, with no pairs, clusters or compensating defects. It doesn't show whether so much can be dissolved, or how much of it would be active in a real sample. In particular, one neutral dopant can't form a negative DX centre by taking another's electron.", "formula": "Ge16Si47Te", "nearest_dopants_apart_ang": 11.0, "vectors_ang": [[0.0, 0.0, -10.985], [7.771, 7.771, 5.493], [7.771, -7.771, -5.493]]}, "structure": {"method": "r²SCAN in VASP 6.6.1 (our patched build), on a k-mesh of 3×3×3, through Γ, with our own optimiser. PBEsol first relaxed 12 starts with no symmetry in a cell of 64 atoms: the dopant on each of the 2 distinct sites, and on the best one or two, with its neighbours moved out or in, with a bond broken in either of two ways, and shaken. r²SCAN then relaxed the lowest few there, each with the symmetry that it nearly had, and the best once more with no symmetry and a bond stretched. A form with less symmetry is taken only if it's lower by about 0.03 eV. In r²SCAN, a dopant whose valence differs from the replaced atom's began with a moment, and unless one is given lost it, or was lower without it. A hybrid's own relaxation, which wasn't run, might trap a carrier that this leaves free.", "known_error": "The search can miss a lower form for a dopant with two or more spare electrons. ", "site": "Si 2g, beside 2 Si and 2 Ge", "point_group": "mm2", "keeps_the_site's_symmetry": true, "dopant's_move_ang": 0.0, "bonds_ang": ["Si 2.651", "Si 2.651", "Ge 2.720", "Ge 2.720"], "the_replaced_atom's_bonds_ang": ["Si 2.362", "Si 2.362", "Ge 2.396", "Ge 2.396"], "atoms_near_the_dopant_ang": ["Te 0.000 0.000 0.000", "Si 2.184 0.000 1.503", "Si -2.184 0.000 1.503", "Ge 0.000 -2.205 -1.593", "Ge 0.000 2.205 -1.592", "Si 1.957 -1.976 2.721", "Si -1.957 -1.976 2.721", "Si -1.957 1.976 2.721", "Si 1.957 1.976 2.721", "Si 0.000 3.937 0.026", "Si 0.000 -3.937 0.026", "Si 3.939 0.000 -0.023", "Si -3.939 0.000 -0.023", "Si 1.990 -1.952 -2.859", "Si -1.990 -1.952 -2.859", "Si -1.990 1.952 -2.859", "Si 1.990 1.952 -2.859"], "other_forms": [{"energy_over_it_eV": 0.22, "site": "Si 1c, beside 4 Si", "point_group": "-42m", "keeps_the_site's_symmetry": true, "dopant's_move_ang": 0.0, "bonds_ang": ["Si 2.655", "Si 2.655", "Si 2.655", "Si 2.655"]}], "notes": ["Another site or form lies close, and the other methods might prefer it."]}, "lattice_strain": {"method": "r²SCAN in VASP 6.6.1 (our patched build): the doped cell's stress, less the undoped cell's and corrected for the plane waves' cutoff and the forces left on its atoms, over the host's stiffness. This is the strain that would free the cell, to first order, averaged over the dopant's orientations. It includes the free carriers' own effect. The bands below are at the undoped lattice, and the gap's further change is the undoped host's under this strain, in r²SCAN.", "known_error": "Against measured lattices, for 17 dopants in Si, Ge, diamond, GaAs, GaSb and two oxides, the median error in the strain over the dopants' density was 0.25 Å³, or 9%, with every sign right, which passed our check. In those oxides, Nb's in SrTiO₃ was 1% too large, and Sn's in In₂O₃ 37% too small. It has no layered host. ", "mean_linear_strain_percent": 0.3, "by_axis_percent": {"across c": 0.266, "along c": 0.368}, "linear_strain_over_the_dopants'_density_ang3": 3.98, "gap's_further_change_eV": 0.012}, "bands": {"method": "Each method is a self-consistent run in VASP 6.6.1 (our patched build) on the structure above, with a Gaussian smearing of 0.08 eV and no spin–orbit coupling. Our own script unfolds its orbitals by projecting them on the host's Bloch states. A doped cell's band edge is where most of the weight of the host's edge state has gone, so the dopant's own states may lie in the gap beyond it. Where the dopant splits degenerate states, an edge or valley is the mean of those that fold onto one k-point of the cell. Changes are from the same cell with no dopant, and an edge's own shift is against the mean potential at the cores of the host's atoms beyond the dopant's neighbours. A share on an atom is that of the weight within all the atoms' spheres. Carriers count as free where over half of their orbital (or 35%, if that gives a whole number of them) lies on the host's few states nearest the edge, or nearly all on its nearest dozen, and the edge itself holds some. Two filled orbitals that share one such state evenly count as one. The plane waves reach 330 eV, with the PAW files Ge_GW, Si_GW and Te_GW. The undoped host's Fermi surface for that many carriers comes from fine k-meshes of its primitive cell, in the same method, at 0 K, and gives the rigid bands' values. The unfolded band's shift and slope at 4 pairs of k-points then give the values with the dopant, and those with the same carriers in a uniform background in its place. Those points lie away from the array's Bragg planes, on HSE06's surface for the nearest of 0.5, 1, 2 or 3 carriers in the cell. An ordered array also slows an orbital just by mixing in the host's states that it folds nearby, as a random alloy wouldn't. So the slope is divided by that which the same mixture of up to 14 of the nearest would have in the rigid bands. The Fermi level and the edges keep the array's repulsion between those states, except among nearly level ones, whose mean is taken. The optical mass is ne²/ε₀ωp², with ωp unscreened, so a measured plasma edge lies lower by about √ε∞. It has no enhancement by phonons. None of these functionals has the carriers' dynamical screening, which narrows a real doped crystal's gap, and only the hybrid has part of their exchange. The array folds host states near the conduction edge onto each other, and the dopant's self-consistent potential mixes them. The scattering potential is the root-mean-square matrix element between those that first become nearly level, about 0.21 eV from the edge and 0.57 Å⁻¹ apart, times the cell's volume. Where a second band is nearly level at the same wavevector, the mean includes the element with it too, which may be zero by symmetry. In the Born approximation the rate of scattering between them goes as its square. It isn't a mobility, and says nothing of scattering between other states. It's left out where the dopant mixes them strongly with further levels.", "known_error": "The masses missed our check against measured plasma energies: for 10 pairs of host and dopant, HSE06's median error was 32%, and the meta-GGAs' 19 to 34%. In HSE06, Mo in In₂O₃ got no mass, and counts as a miss. P in Ge was within 1%, Sn in In₂O₃ about 10% too light, C in GaAs 45% too heavy, and Nb in SrTiO₃ 65% too light. Two labs' masses for Al in ZnO themselves differ by a factor of 1.8. The rise of the absorption edge, or of the Fermi level over the valence edge, missed our check: for 10 donors in oxides and GaN, HSE06's was always above the measured one, by a median of 0.24 eV, or 82%, and the meta-GGAs' by 0.23 to 0.29 eV. It had the right order in 39 of the 41 pairs of one lab's samples that differ by over 0.05 eV. The gap's narrowing by carriers missed our check: for Si in β-Ga₂O₃ and Zn in GaAs, HSE06 gave only about 12% of that inferred from measurements, and the meta-GGAs about 5%. In our tests on F in ZnO and Al in Si, a cutoff of 620 eV with finer grids moved the meta-GGAs' change of gap, Fermi level and mass by at most 1%. For Al in 54 atoms of Si, a finer k-mesh moved HSE06's by 3%, 1% and under 1%. The array's shape matters. For 147 dopants in two shapes of cell, scaled to one concentration, r²SCAN's change of gap differed by a median of 0.012 eV (28% of it), and for one in ten by over 0.04 eV, or more than its own size. Between two shapes of cell, for 120 donors and acceptors in r²SCAN, the dopant's effect on the Fermi level differed by a median of 0.006 eV (2% of its depth), and for one in ten by over 0.04 eV (9%). Its effect on the mass differed by under 4% of the mass for nine in ten.", "HSE06, a screened hybrid": {"k_mesh": "2×2×2, shifted off Γ", "spin": "It was run without spin.", "outcome": "Each dopant gives 2 free electrons to the host's conduction band, or 1.5×10²¹ cm⁻³.", "undoped_gap_eV": 0.908, "gap_change_eV": -0.042, "conduction_edge": {"shift_eV": -0.132, "weight_kept_percent": 97, "on_the_dopant_percent": 4.1}, "valence_edge": {"shift_eV": -0.09, "weight_kept_percent": 97, "on_the_dopant_percent": 2.7}, "next_valleys": [{"band": "conduction", "at": "0.33 of the way from Γ to Z", "from_the_edge_when_undoped_eV": 0.179, "change_eV": -0.103}], "free_electrons": {"undoped_in_a_uniform_background": {"gap_change_eV": -0.077, "fermi_level_above_the_conduction_edge_eV": 0.566, "optical_mass_in_electron_masses": 0.433, "unscreened_plasma_energy_eV": 2.19}, "undoped_with_rigid_bands": {"fermi_level_above_the_conduction_edge_eV": 0.54, "optical_mass_in_electron_masses": 0.445, "optical_mass_by_axis": {"across c": 0.434, "along c": 0.469}, "unscreened_plasma_energy_eV": 2.16, "states_at_the_fermi_level_per_eV_cm3": 6.8e+21}}, "scattering_potential_for_electrons_eV_ang3": 31.0, "notes": ["We couldn't follow the unfolded band at the sampled k-points, where the dopant mixes strongly with it or another band crosses it, so it's given no Fermi level or mass."]}, "r²SCAN, a meta-GGA": {"k_mesh": "6×6×6, shifted off Γ", "spin": "It was started with a moment, and lost it.", "outcome": "Each dopant gives 2 free electrons to the host's conduction band, or 1.5×10²¹ cm⁻³.", "undoped_gap_eV": 0.553, "gap_change_eV": 0.009, "conduction_edge": {"shift_eV": -0.086, "weight_kept_percent": 95, "on_the_dopant_percent": 3.8}, "valence_edge": {"shift_eV": -0.095, "weight_kept_percent": 96, "on_the_dopant_percent": 2.8}, "next_valleys": [{"band": "conduction", "at": "0.33 of the way from Γ to Z", "from_the_edge_when_undoped_eV": 0.189, "change_eV": -0.088}], "free_electrons": {"undoped_in_a_uniform_background": {"gap_change_eV": -0.006, "fermi_level_above_the_conduction_edge_eV": 0.534, "optical_mass_in_electron_masses": 0.46, "unscreened_plasma_energy_eV": 2.12}, "undoped_with_rigid_bands": {"fermi_level_above_the_conduction_edge_eV": 0.539, "optical_mass_in_electron_masses": 0.459, "optical_mass_by_axis": {"across c": 0.445, "along c": 0.491}, "unscreened_plasma_energy_eV": 2.13, "states_at_the_fermi_level_per_eV_cm3": 7e+21}, "rigid_bands'_change_with_spin_orbit_coupling": {"fermi_level's_depth_eV": 0.0, "optical_mass_percent": 0}}, "scattering_potential_for_electrons_eV_ang3": 21.0, "notes": ["We couldn't follow the unfolded band at the sampled k-points, where the dopant mixes strongly with it or another band crosses it, so it's given no Fermi level or mass."]}, "TASK, a meta-GGA made for band gaps": {"k_mesh": "6×6×6, shifted off Γ", "spin": "It was started with a moment, and lost it.", "outcome": "Each dopant gives 2 free electrons to the host's conduction band, or 1.5×10²¹ cm⁻³.", "undoped_gap_eV": 0.757, "gap_change_eV": -0.015, "conduction_edge": {"shift_eV": -0.115, "weight_kept_percent": 96, "on_the_dopant_percent": 4.0}, "valence_edge": {"shift_eV": -0.099, "weight_kept_percent": 97, "on_the_dopant_percent": 2.8}, "next_valleys": [{"band": "conduction", "at": "0.33 of the way from Γ to Z", "from_the_edge_when_undoped_eV": 0.254, "change_eV": -0.11}], "free_electrons": {"undoped_in_a_uniform_background": {"gap_change_eV": -0.044, "fermi_level_above_the_conduction_edge_eV": 0.623, "optical_mass_in_electron_masses": 0.449, "unscreened_plasma_energy_eV": 2.15}, "undoped_with_rigid_bands": {"fermi_level_above_the_conduction_edge_eV": 0.611, "optical_mass_in_electron_masses": 0.452, "optical_mass_by_axis": {"across c": 0.436, "along c": 0.487}, "unscreened_plasma_energy_eV": 2.14, "states_at_the_fermi_level_per_eV_cm3": 6.1e+21}}, "scattering_potential_for_electrons_eV_ang3": 31.0, "notes": ["We couldn't follow the unfolded band at the sampled k-points, where the dopant mixes strongly with it or another band crosses it, so it's given no Fermi level or mass."]}, "LAK, a meta-GGA made for gaps and bonding": {"k_mesh": "6×6×6, shifted off Γ", "spin": "It was started with a moment, and lost it.", "outcome": "Each dopant gives 2 free electrons to the host's conduction band, or 1.5×10²¹ cm⁻³.", "undoped_gap_eV": 0.929, "gap_change_eV": -0.016, "conduction_edge": {"shift_eV": -0.102, "weight_kept_percent": 97, "on_the_dopant_percent": 5.2}, "valence_edge": {"shift_eV": -0.086, "weight_kept_percent": 98, "on_the_dopant_percent": 2.6}, "next_valleys": [{"band": "conduction", "at": "0.33 of the way from Γ to Z", "from_the_edge_when_undoped_eV": 0.156, "change_eV": -0.099}], "free_electrons": {"undoped_in_a_uniform_background": {"gap_change_eV": 0.002, "fermi_level_above_the_conduction_edge_eV": 0.492, "optical_mass_in_electron_masses": 0.473, "unscreened_plasma_energy_eV": 2.1}, "undoped_with_rigid_bands": {"fermi_level_above_the_conduction_edge_eV": 0.499, "optical_mass_in_electron_masses": 0.472, "optical_mass_by_axis": {"across c": 0.455, "along c": 0.507}, "unscreened_plasma_energy_eV": 2.1, "states_at_the_fermi_level_per_eV_cm3": 7.3e+21}}, "scattering_potential_for_electrons_eV_ang3": 28.0, "notes": ["We couldn't follow the unfolded band at the sampled k-points, where the dopant mixes strongly with it or another band crosses it, so it's given no Fermi level or mass."]}, "agreement": "The methods agree on the number of free carriers. At the undoped lattice the gap narrows in HSE06, TASK and LAK, and changes by no more than 0.01 eV in r²SCAN."}, "run_times": ["PBEsol relaxation of a doped cell in VASP, 12 runs (64 atoms): 168 to 737 s each on 8 vCPUs (AMD EPYC, Intel Xeon).", "r²SCAN relaxation of a doped cell in VASP, 5 runs (64 atoms): 279 to 1,767 s each on 32 vCPUs (AMD EPYC, Intel Xeon).", "r²SCAN relaxation of a doped cell in VASP (64 atoms): 550 s on 16 vCPUs (AMD EPYC).", "r²SCAN bands of the doped cell in VASP, 2 runs (64 atoms): 1,092 to 2,330 s each on 32 vCPUs (AMD EPYC).", "r²SCAN stress of the doped cell in VASP (64 atoms): 4,496 s on 32 vCPUs (AMD EPYC).", "r²SCAN stress of the undoped cell in VASP (64 atoms): 1,461 s on 32 vCPUs (AMD EPYC).", "r²SCAN bands of the undoped cell in VASP (64 atoms): 758 s on 32 vCPUs (Intel Xeon).", "r²SCAN bands of the undoped cell with carriers in a uniform background in VASP (64 atoms): 634 s on 32 vCPUs (AMD EPYC).", "TASK bands of the doped cell in VASP (64 atoms): 1,830 s on 32 vCPUs (AMD EPYC).", "TASK bands of the undoped cell in VASP (64 atoms): 634 s on 32 vCPUs (AMD EPYC).", "TASK bands of the undoped cell with carriers in a uniform background in VASP (64 atoms): 833 s on 32 vCPUs (AMD EPYC).", "LAK bands of the doped cell in VASP (64 atoms): 1,948 s on 32 vCPUs (AMD EPYC).", "LAK bands of the undoped cell in VASP (64 atoms): 588 s on 32 vCPUs (Intel Xeon).", "LAK bands of the undoped cell with carriers in a uniform background in VASP (64 atoms): 656 s on 32 vCPUs (AMD EPYC).", "HSE06 bands of the doped cell in VASP (64 atoms): 2,192 s on 32 vCPUs (AMD EPYC).", "HSE06 bands of the undoped cell in VASP (64 atoms): 1,967 s on 32 vCPUs (AMD EPYC).", "HSE06 bands of the undoped cell with carriers in a uniform background in VASP (64 atoms): 1,693 s on 32 vCPUs (Intel Xeon)."]}